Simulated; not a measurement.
{"formula": "ScRu2Al", "space_group": "Imm2", "property": "plasma frequency and Fermi velocity", "method": {"name": "r²SCAN", "program": "The DFT code and BoltzTraP2 26.3.1", "known_error": "In our tests on 28 metals, its plasma frequencies missed the measured ones by 13% in the median and were mostly too high, most of all in the magnets Fe and FeSn, at 1.7 and 2.6 times the measured."}, "notes": ["BoltzTraP2 interpolated the bands from 578 irreducible k-points. The sums over the Fermi surface are at 300 K, without spin–orbit coupling. The plasma frequency is Drude's, unscreened. All electrons are taken to have one mean free path λ, which isn't calculated. Correlations that make electrons heavier are left out."], "caution": "The crystal's structure or ground state is in some doubt; see the notes after the results.", "values": {"plasma_frequency_eV": 2.89, "rms_fermi_velocity_1e5_m_per_s": 2.97, "resistivity_times_mean_free_path_1e-16_ohm_m2": 19.8, "lowest_plasma_frequency_eV": 2.52, "highest_plasma_frequency_eV": 3.22, "resistivity_times_mean_free_path_along_best_axis_1e-16_ohm_m2": 17.8, "resistivity_times_mean_free_path_along_worst_axis_1e-16_ohm_m2": 25.0}, "structure": {"cell": {"a": 3.078, "b": 4.232, "c": 9.213}, "sites": [["Sc", "2a", 0, 0, 0], ["Ru", "2a", 0, 0, 0.4901], ["Ru", "2b", 0, 0.5, 0.7544], ["Al", "2b", 0, 0.5, 0.2263]], "relaxed_in": "r²SCAN", "starting_structure": "a calculated one from the Alexandria database"}, "ground_state": {"method": "r²SCAN", "program": "dft", "energy_above_hull_meV_per_atom": 72, "magnetic_order": "none"}, "notes_on_the_results": {"notes": ["The plasma frequency is 3.22 eV along c, 2.91 along b and 2.52 along a, with a root mean square of 2.89. On their own k-mesh, these sums have 0.54 states per eV and atom at the Fermi level.", "The resistivity times λ is 17.8 × 10⁻¹⁶ Ω m² along c, 18.1 along b and 25.0 along a, with a harmonic mean of 19.8.", "The remaining notes are on the crystal's structure and ground state.", "Another structure of this formula, one from Alexandria in space group P4/mmm, lies 64 meV per atom below the crystal."]}, "run_times": {"this_property": ["r²SCAN single point with band energies, 3 runs (4 atoms, 960 k-points): from 25 s (bands at 192 k-points) to 31 s (bands at 320 k-points) on 4 vCPUs (Intel Xeon), summing to 84 s.", "BoltzTraP2, band interpolation and Boltzmann transport, 2 runs (4 atoms, 4 bands): 6 s (192 irreducible k-points) and 6 s (578 irreducible k-points) on 4 vCPUs (AMD EPYC).", "Together these used 6.4 vCPU-minutes."]}}